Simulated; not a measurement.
{"series": "Ions by the loss of Me-amd from Ir(Me-amd)(C2H4)ₙ, in the gas", "what_changes": "the number of C2H4 ligands, n", "about": "These values are gathered from the members' own records, and the series may have further members that aren't given here. A pair of members is compared in the methods that have both. The methods disagree on it if two put it in opposite orders, each by more than any stated margin, and it's otherwise too close to tell if one is within that margin. Signs are counted likewise. A percentage is null where the mean size is within the margin. Agreement between methods doesn't show that they're right.", "quantities": [{"quantity": "the threshold at 0 K of dissociative attachment, with the electron on what is lost, in eV", "methods_and_checks": ["A threshold is the least energy that an electron has to bring for the parts at rest, with no barrier or resonance calculated, and a negative one means that the step gives out energy. Single points in PySCF, in a triple-zeta basis with diffuse functions (quadruple zeta for CCSD(T)), on ωB97X-D3(BJ) structures, with a shared spin–orbit shift and, unless the value is vertical, zero-point energy. A member may never have been made. Each ion has the lowest form that any start reached. Other isomers weren't searched for, and may lie lower. Thresholds of attachment aren't checked against measurements."], "members": [{"member": "e⁻ + Ir(Me-amd) → Ir + Me-amd⁻", "note": "The spin–orbit shift, which is only rough for a transition metal's ions, is 0.36 eV for this value.", "ωB97M-V": 1.24, "PBE0-D3(BJ)": 1.35, "r²SCAN-D4": 1.45, "B2GP-PLYP-D3(BJ)": 1.51, "CCSD(T)": 1.43}, {"member": "e⁻ + Ir(Me-amd)(C2H4) → Ir(C2H4) + Me-amd⁻", "ωB97M-V": 1.91, "PBE0-D3(BJ)": 2.03, "r²SCAN-D4": 2.01, "B2GP-PLYP-D3(BJ)": 2.04}, {"member": "e⁻ + Ir(Me-amd)(C2H4)2 → Ir(C2H4)2 + Me-amd⁻", "ωB97M-V": 1.73, "PBE0-D3(BJ)": 1.86, "r²SCAN-D4": 1.81, "B2GP-PLYP-D3(BJ)": 2.03}], "agreement": {"margin": 0.05, "all methods": {"on_each_member's_sign": {"agree": 3, "disagree": 0}, "on_each_pair's_order": {"agree": 2, "disagree": 0, "too_close_to_tell": 1}}, "PBE0-D3(BJ) against ωB97M-V": {"on_each_member's_sign": {"agree": 3, "disagree": 0}, "on_each_pair's_order": {"agree": 3, "disagree": 0}, "mean_difference": 0.12, "mean_absolute_difference_as_percent_of_the_mean_size": 7.4, "mean_absolute_difference_in_changes_between_members_as_percent_of_their_mean_size": 3.0}, "r²SCAN-D4 against ωB97M-V": {"on_each_member's_sign": {"agree": 3, "disagree": 0}, "on_each_pair's_order": {"agree": 3, "disagree": 0}, "mean_difference": 0.13, "mean_absolute_difference_as_percent_of_the_mean_size": 8.0, "mean_absolute_difference_in_changes_between_members_as_percent_of_their_mean_size": 19.4}, "B2GP-PLYP-D3(BJ) against ωB97M-V": {"on_each_member's_sign": {"agree": 3, "disagree": 0}, "on_each_pair's_order": {"agree": 2, "disagree": 0, "too_close_to_tell": 1}, "mean_difference": 0.233, "mean_absolute_difference_as_percent_of_the_mean_size": 14.3, "mean_absolute_difference_in_changes_between_members_as_percent_of_their_mean_size": 25.4}}}, {"quantity": "the threshold at 0 K of dissociative ionisation, in eV", "methods_and_checks": ["A threshold is the least energy that an electron has to bring for the parts at rest, with no barrier or resonance calculated, and a negative one means that the step gives out energy. Single points in PySCF, in a triple-zeta basis with diffuse functions (quadruple zeta for CCSD(T)), on ωB97X-D3(BJ) structures, with a shared spin–orbit shift and, unless the value is vertical, zero-point energy. A member may never have been made. Each ion has the lowest form that any start reached. Other isomers weren't searched for, and may lie lower. The check that follows covers only the members that are marked as within it. On 16 measured thresholds of dissociative ionisation (of halomethanes, three hydrides and three carbonyls), ωB97M-V is off by a mean of 0.25 eV (2.1%), which passes the limit of 3% that was set beforehand, as do its trends."], "members": [{"member": "e⁻ + Ir(Me-amd) → Ir⁺ + Me-amd + 2 e⁻", "note": "The methods disagree on the spin of Ir⁺: the triplet is lower in ωB97M-V, by up to 0.13 eV. The relaxed Ir⁺ is taken as the quintet in every method. CCSD(T) is unsure, since its triples move it by 0.76 eV for this value.", "ωB97M-V": 11.78, "PBE0-D3(BJ)": 11.78, "r²SCAN-D4": 11.86, "B2GP-PLYP-D3(BJ)": 12.1, "CCSD(T)": 11.85}, {"member": "e⁻ + Ir(Me-amd)(C2H4) → Ir(C2H4)⁺ + Me-amd + 2 e⁻", "ωB97M-V": 11.04, "PBE0-D3(BJ)": 11.07, "r²SCAN-D4": 11.13, "B2GP-PLYP-D3(BJ)": 11.47}, {"member": "e⁻ + Ir(Me-amd)(C2H4)2 → Ir(C2H4)2⁺ + Me-amd + 2 e⁻", "note": "The triplet of Ir(C2H4)2⁺ lies too close to its singlet to be sure of its spin.", "ωB97M-V": 11.0, "PBE0-D3(BJ)": 10.87, "r²SCAN-D4": 10.84, "B2GP-PLYP-D3(BJ)": 11.22}], "agreement": {"margin": 0.05, "all methods": {"on_each_member's_sign": {"agree": 3, "disagree": 0}, "on_each_pair's_order": {"agree": 2, "disagree": 0, "too_close_to_tell": 1}}, "PBE0-D3(BJ) against ωB97M-V": {"on_each_member's_sign": {"agree": 3, "disagree": 0}, "on_each_pair's_order": {"agree": 2, "disagree": 0, "too_close_to_tell": 1}, "mean_difference": -0.0333, "mean_absolute_difference_as_percent_of_the_mean_size": 0.5, "mean_absolute_difference_in_changes_between_members_as_percent_of_their_mean_size": 20.5}, "r²SCAN-D4 against ωB97M-V": {"on_each_member's_sign": {"agree": 3, "disagree": 0}, "on_each_pair's_order": {"agree": 2, "disagree": 0, "too_close_to_tell": 1}, "mean_difference": 0.00333, "mean_absolute_difference_as_percent_of_the_mean_size": 1.0, "mean_absolute_difference_in_changes_between_members_as_percent_of_their_mean_size": 32.1}, "B2GP-PLYP-D3(BJ) against ωB97M-V": {"on_each_member's_sign": {"agree": 3, "disagree": 0}, "on_each_pair's_order": {"agree": 2, "disagree": 0, "too_close_to_tell": 1}, "mean_difference": 0.323, "mean_absolute_difference_as_percent_of_the_mean_size": 2.9, "mean_absolute_difference_in_changes_between_members_as_percent_of_their_mean_size": 26.9}}}, {"quantity": "the threshold at 0 K of dissociative attachment, with the electron on what remains, in eV", "methods_and_checks": ["A threshold is the least energy that an electron has to bring for the parts at rest, with no barrier or resonance calculated, and a negative one means that the step gives out energy. Single points in PySCF, in a triple-zeta basis with diffuse functions (quadruple zeta for CCSD(T)), on ωB97X-D3(BJ) structures, with a shared spin–orbit shift and, unless the value is vertical, zero-point energy. A member may never have been made. Each ion has the lowest form that any start reached. Other isomers weren't searched for, and may lie lower. Thresholds of attachment aren't checked against measurements."], "members": [{"member": "e⁻ + Ir(Me-amd) → Ir⁻ + Me-amd", "ωB97M-V": 1.53, "PBE0-D3(BJ)": 1.51, "r²SCAN-D4": 1.43, "B2GP-PLYP-D3(BJ)": 1.79, "CCSD(T)": 1.53}, {"member": "e⁻ + Ir(Me-amd)(C2H4) → Ir(C2H4)⁻ + Me-amd", "note": "The triplet of Ir(C2H4)⁻ lies too close to its singlet to be sure of its spin. In ωB97M-V, Ir(C2H4)⁻ is a mixture of spins (⟨S²⟩ is 0.20, against 0.00 for a pure singlet), and no energy is corrected for that.", "ωB97M-V": 3.11, "PBE0-D3(BJ)": 2.95, "r²SCAN-D4": 2.81, "B2GP-PLYP-D3(BJ)": 3.36}, {"member": "e⁻ + Ir(Me-amd)(C2H4)2 → Ir(C2H4)2⁻ + Me-amd", "ωB97M-V": 2.73, "PBE0-D3(BJ)": 2.64, "r²SCAN-D4": 2.56, "B2GP-PLYP-D3(BJ)": 2.86}], "agreement": {"margin": 0.05, "all methods": {"on_each_member's_sign": {"agree": 3, "disagree": 0}, "on_each_pair's_order": {"agree": 3, "disagree": 0}}, "PBE0-D3(BJ) against ωB97M-V": {"on_each_member's_sign": {"agree": 3, "disagree": 0}, "on_each_pair's_order": {"agree": 3, "disagree": 0}, "mean_difference": -0.09, "mean_absolute_difference_as_percent_of_the_mean_size": 3.7, "mean_absolute_difference_in_changes_between_members_as_percent_of_their_mean_size": 8.9}, "r²SCAN-D4 against ωB97M-V": {"on_each_member's_sign": {"agree": 3, "disagree": 0}, "on_each_pair's_order": {"agree": 3, "disagree": 0}, "mean_difference": -0.19, "mean_absolute_difference_as_percent_of_the_mean_size": 7.7, "mean_absolute_difference_in_changes_between_members_as_percent_of_their_mean_size": 12.7}, "B2GP-PLYP-D3(BJ) against ωB97M-V": {"on_each_member's_sign": {"agree": 3, "disagree": 0}, "on_each_pair's_order": {"agree": 3, "disagree": 0}, "mean_difference": 0.213, "mean_absolute_difference_as_percent_of_the_mean_size": 8.7, "mean_absolute_difference_in_changes_between_members_as_percent_of_their_mean_size": 8.2}}}]}